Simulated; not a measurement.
{"formula": "V4Mo2Ga3C3", "space_group": "C2/c", "property": "plasma frequency and Fermi velocity", "method": {"name": "r²SCAN", "program": "The DFT code and BoltzTraP2 26.3.1", "known_error": "In our tests on 28 metals, its plasma frequencies missed the measured ones by 13% in the median and were mostly too high, most of all in the magnets Fe and FeSn, at 1.7 and 2.6 times the measured."}, "notes": ["BoltzTraP2 interpolated the bands from 524 irreducible k-points. The sums over the Fermi surface are at 300 K, without spin–orbit coupling. The plasma frequency is Drude's, unscreened. All electrons are taken to have one mean free path λ, which isn't calculated. Correlations that make electrons heavier are left out."], "values": {"plasma_frequency_eV": 3.41, "rms_fermi_velocity_1e5_m_per_s": 3.23, "resistivity_times_mean_free_path_1e-16_ohm_m2": 14.9, "lowest_plasma_frequency_eV": 1.99, "highest_plasma_frequency_eV": 3.95, "resistivity_times_mean_free_path_along_best_axis_1e-16_ohm_m2": 11.5, "resistivity_times_mean_free_path_along_worst_axis_1e-16_ohm_m2": 34.7}, "structure": {"cell": {"a": 8.913, "b": 5.148, "c": 13.148, "beta": 103.04}, "sites": [["V", "8f", 0.1118, 0.0855, 0.0853], ["V", "8f", 0.2227, 0.0821, 0.4147], ["Mo", "8f", 0.0519, 0.418, 0.9093], ["Ga", "4e", 0, 0.933, 0.25], ["Ga", "8f", 0.1753, 0.4082, 0.2506], ["C", "4c", 0.25, 0.25, 0], ["C", "8f", 0.0862, 0.2414, 0.5]], "relaxed_in": "r²SCAN", "starting_structure": "a calculated one from the Open Quantum Materials Database"}, "ground_state": {"method": "r²SCAN", "program": "dft", "energy_above_hull_meV_per_atom": 29, "magnetic_order": "none"}, "notes_on_the_results": {"notes": ["The plasma frequency is 3.95 eV along a, 3.93 along b and 1.99 normal to the ab plane, with a root mean square of 3.41. On their own k-mesh, these sums have 0.52 states per eV and atom at the Fermi level.", "The resistivity times λ is 11.5 × 10⁻¹⁶ Ω m² along a, 11.7 along b and 34.7 normal to the ab plane, with a harmonic mean of 14.9."]}, "run_times": {"this_property": ["r²SCAN single point with band energies, 5 runs (24 atoms, 192 k-points): from 21 s (bands at 70 k-points) to 1.7 min (bands at 320 k-points) on 16 vCPUs, summing to 5.0 min.", "BoltzTraP2, band interpolation and Boltzmann transport, 3 runs (24 atoms, 14 bands): from 5 s (70 irreducible k-points) to 7 s (524 irreducible k-points) on 4 vCPUs (AMD EPYC), summing to 17 s.", "Together these used 80 vCPU-minutes."]}}